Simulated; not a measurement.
{"formula": "Y5Cu", "space_group": "C2/m", "property": "Bader charges", "method": {"name": "r²SCAN, with Bader's analysis of the density", "program": "our DFT code", "known_error": "In our tests on over 100 crystals, our DFT code's and VASP's mean charges of an element differed by 0.01 e in the median, and by about 0.3 e at most, in perchlorates, where our DFT code's match a calculation with all the electrons."}, "notes": ["Sites are numbered by element in the order of the structure's list, and are given only where an element's atoms differ by 0.05 e or more.", "A range is over the atoms of one site, which the magnetic order or its distortion makes unlike.", "A Bader charge is not an oxidation state: in a salt it's usually smaller, and in an alloy it also counts how the atoms share the space.", "Our own script averages the atoms' charges, and gives any maximum of the density on a bond between two like atoms of a non-metal or metalloid to those atoms.", "Electrons between the atoms, as in an electride, count as an atom's unless the density has a maximum there."], "caution": "The crystal's structure or ground state is in some doubt; see the notes after the results.", "structure": {"cell": {"a": 12.274, "b": 3.611, "c": 8.582, "beta": 112.52}, "sites": [["Y", "2a", 0, 0, 0], ["Y", "4i", 0.3305, 0, 0.2087], ["Y", "4i", 0.3683, 0, 0.6307], ["Cu", "2c", 0, 0, 0.5]], "relaxed_in": "r²SCAN", "starting_structure": "a calculated one from the Alexandria database"}, "values": {"mean_charges_e": {"Y": 0.51, "Cu": -2.1}, "charges_of_unlike_sites_e": {"Y1": 0.27, "Y2": {"from": 0.63, "to": 0.68}, "Y3": {"from": 0.44, "to": 0.5}}, "mean_basin_volumes_Å3": {"Y": 28.0, "Cu": 31.6}, "electrons_outside_the_atoms_per_formula_unit": 0.43}, "ground_state": {"method": "r²SCAN", "program": "our DFT code", "energy_above_hull_meV_per_atom": 67, "magnetic_order": "antiferromagnetic"}, "notes_on_the_results": {"notes": ["The density has maxima away from the nuclei, whose 0.43 electrons per formula unit belong to no atom.", "The basins leave out 2% of the cell, where the density is under 0.001 electrons per bohr³ or belongs to no atom.", "The remaining notes are on the crystal's structure and ground state.", "DFT often gives a metal weak moments that the real one lacks, so this one's may not be real.", "In its magnetic order, a distortion shifts atoms by up to 0.03 Å, which is averaged out in the structure that is given."]}, "run_times": {"this_property": ["Our DFT code, r²SCAN single point with Bader charges, 2 runs (24 atoms, 150 k-points, spin-polarised): 7.2 to 14 min each on 16 vCPUs (AMD EPYC)."]}}